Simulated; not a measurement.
{"formula": "Sr4Fe3InO12", "space_group": "Im-3m", "property": "relaxed structure and formation energy", "method": {"name": "r²SCAN+U (U = 2.5 eV on Fe)", "program": "dft", "known_error": "On oxides and halides with a U in our tests, it missed measured formation enthalpies by 0.03 eV per atom and volumes by 1% on average. Its competing phases and elements may have used any of our builds. Put on one zero, their energies agreed within 0.13 meV per atom in nine of ten, but about one magnetic run in fifty ended in another state."}, "notes": ["A learned potential took the relaxation's first steps, and DFT finished it. No distortion of lower symmetry was looked for, except any that an order of spins or orbitals brings, so the crystal may be unstable against one.", "The hull is built from a list of measured and predicted phases of these elements, in the same method. Most of those were relaxed by a learned potential and then loosely by DFT, which in a few left the potential's cell as it was.", "The energies of the metals with a U, and of O₂, F₂ and Cl₂, each have a shift that is fitted to measured formation enthalpies.", "The states at the Fermi level are averaged over about 0.1 eV.", "A label such as O1 counts that element's sites, in the structure's order.", "Our list of phases has no other structure of this formula, so none was compared.", "r²SCAN+U can choose the wrong magnetic order, or give one to a crystal that really has none."], "caution": "Some of these results are doubtful; see the notes after them.", "structure": {"cell": {"a": 7.819}, "sites": [["Sr", "8c", 0.25, 0.25, 0.25], ["Fe", "6b", 0, 0.5, 0.5], ["In", "2a", 0, 0, 0], ["O", "12d", 0.25, 0, 0.5], ["O", "12e", 0.2663, 0, 0]], "relaxed_in": "r²SCAN+U (U = 2.5 eV on Fe)", "before_relaxation": {"source": "a calculated one from the Alexandria database", "space_group": "Im-3m", "cell": {"a": 7.961}, "sites": [["Sr", "8c", 0.25, 0.25, 0.25], ["Fe", "6b", 0, 0.5, 0.5], ["In", "2a", 0, 0, 0], ["O", "12d", 0.25, 0, 0.5], ["O", "12e", 0.2645, 0, 0]]}}, "values": {"formation_energy_eV_per_atom": -2.21, "energy_above_hull_meV_per_atom": 39, "band_gap_eV": 0.0, "states_at_fermi_level_per_eV_per_atom": 0.09, "unenhanced_sommerfeld_coefficient_mJ_per_K2_per_mol_of_atoms": 0.21, "density_g_per_cm3": 5.73, "volume_Å3_per_atom": 11.95, "magnetic_order": "ferromagnetic", "kind_of_order_is_decided_in_this_method": true, "net_moment_μB_per_formula_unit": 11.0, "dimensions_of_bonding": 3, "is_polar": false, "nearest_neighbours_Å": {"Fe–O": 1.83, "In–O": 2.08, "Sr–O": 2.76}, "neighbours": {"Sr": "12 O (6 at 2.76 and 6 at 2.77 Å) [SrO₁₂ cuboctahedron]", "Fe": "6 O (2 at 1.83 and 4 at 1.95 Å) [FeO₆ octahedron]", "In": "6 O at 2.08 Å [InO₆ octahedron]", "O1": "2 Fe at 1.95 Å (180° apart) and 4 Sr at 2.76 Å", "O2": "1 Fe at 1.83 Å, 1 In at 2.08 Å (Fe–O–In 180°) and 4 Sr at 2.77 Å"}, "shortest_distances_of_other_pairs_Å": {"Sr–Fe": 3.39, "Sr–In": 3.39, "Sr–Sr": 3.91, "Fe–Fe": 3.91, "Fe–In": 3.91}, "lowest_mixture_of_other_formulas": [{"formula": "SrFeO3", "space_group": "Pm-3m", "share_of_atoms": 0.75, "formation_energy_eV_per_atom": -2.236, "structure_is_from": "the Materials Project"}, {"formula": "SrIn2O4", "space_group": "Pnma", "share_of_atoms": 0.175, "formation_energy_eV_per_atom": -2.327, "structure_is_from": "the Materials Project"}, {"formula": "SrO2", "space_group": "C2/c", "share_of_atoms": 0.075, "formation_energy_eV_per_atom": -2.196, "structure_is_from": "OQMD"}], "energy_above_that_mixture_meV_per_atom": 39}, "notes_on_the_results": {"notes": ["Through its 12 O, Sr shares faces with 6 Sr, 6 Fe and 2 In, and corners with 12 Sr. Through its 6 O, Fe shares faces with 8 Sr, and corners with 4 Fe (Fe–O–Fe 180°) and 2 In. Through its 6 O, In shares faces with 8 Sr, and corners with 6 Fe.", "The formation energy is relative to fcc Sr (ferromagnetic in r²SCAN, unlike the real metal; the moments lower that metal by about 8 meV per Sr atom), Fe's fitted energy, tetragonal In and O₂'s fitted energy.", "The SrO₂ in the mixture lies 9 meV per atom below a measured form, which is in space group I4/mmm (COD 1010114).", "The Fe ions lie on a symmetry axis and, by a rough count from the net moment, may have their d level partly filled, and no run started from a Jahn–Teller distortion that alternates from ion to ion. So r²SCAN+U could have missed a gap that needs such a distortion, or an order of the orbitals or charges.", "Occupations of the d shells' natural orbitals, out of 1 for each spin, with U = 2.5 eV on Fe: Fe, majority 1.00, 0.99 × 2, 0.88, 0.78 and minority 0.35, 0.28, 0.18 × 3.", "The electrons with a U may settle in several states, and this is the lowest that a search found in this cell.", "The crystal comes out as a metal with its U, which suits insulators: a U favours moments, and an order of charges or orbitals that would open a gap can be missed."]}, "run_times": {"relaxation_and_ground_state": ["The learned potential PET-OMat, first guess at the structure, which DFT may not use (20 atoms): 9 s on 4 vCPUs (AMD EPYC).", "r²SCAN+U single point, 18 runs (20 atoms, spin-polarised): from 7 s (3×3×3 k-mesh, light settings) to 24 s (32 k-points) on 4 vCPUs (AMD EPYC), summing to 4.7 min.", "r²SCAN+U single point, 7 runs (spin-polarised): from 10 s (40 atoms, 54 k-points, light settings) to 88 s (40 atoms, 240 k-points) on 16 vCPUs (AMD EPYC), summing to 4.7 min.", "r²SCAN+U search for the lowest filling of the orbitals, 2 runs (20 atoms, 3×3×3 k-mesh, spin-polarised, light settings): 10 s to 1.9 min each on 4 vCPUs (AMD EPYC).", "r²SCAN+U relaxation, 3 runs (spin-polarised): from 18 s (20 atoms, 6×6×6 k-mesh, 5 steps) to 2.0 min (40 atoms, 96 k-points, 5 steps) on 16 vCPUs (AMD EPYC), summing to 3.9 min.", "r²SCAN+U single point (20 atoms, 5×5×5 k-mesh, light settings): 9 s on 4 vCPUs (AMD EPYC).", "r²SCAN+U single point with band energies, 2 runs (20 atoms, 8×8×8 k-mesh, spin-polarised): 13 s (bands at 4 k-points) and 19 s (bands at 50 k-points) on 16 vCPUs (AMD EPYC).", "Together these used 2.9 vCPU-hours."]}}